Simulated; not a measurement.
{"formula": "Ti3NbIn", "space_group": "Cmcm", "property": "relaxed structure and formation energy", "method": {"name": "r²SCAN", "program": "dft", "known_error": "On alloys and other crystals with few anions or none in our tests, it missed measured formation enthalpies by 0.05 eV per atom and volumes by 1.5% on average. Its competing phases and elements may have used any of our builds. Put on one zero, their energies agreed within 0.13 meV per atom in nine of ten, but about one magnetic run in fifty ended in another state."}, "notes": ["A learned potential took the relaxation's first steps, and DFT finished it. No distortion of lower symmetry was looked for, except any that an order of spins or orbitals brings, so the crystal may be unstable against one.", "The hull is built from a list of measured and predicted phases of these elements, in the same method. Most of those were relaxed by a learned potential and then loosely by DFT, which in a few left the potential's cell as it was.", "In our tests the cohesive energies of 22 transition metals missed by 0.4 eV per atom on average, and a compound carries its elements' errors in proportion.", "The states at the Fermi level are averaged over about 0.1 eV.", "A label such as Ti1 counts that element's sites, in the structure's order.", "The formation energy is relative to ω-Ti (lower in r²SCAN than its usual form), bcc Nb and tetragonal In.", "Our list of phases has no other structure of this formula, so none was compared.", "r²SCAN can give a metal moments that are too large, or that the real one lacks, and can choose the wrong order."], "structure": {"cell": {"a": 4.637, "b": 17.081, "c": 4.643}, "sites": [["Ti", "4c", 0, 0.0536, 0.25], ["Ti", "4c", 0, 0.6609, 0.25], ["Ti", "4c", 0, 0.8396, 0.25], ["Nb", "4c", 0, 0.2413, 0.25], ["In", "4c", 0, 0.4424, 0.25]], "relaxed_in": "r²SCAN", "before_relaxation": {"source": "a calculated one from the Alexandria database", "space_group": "Cmcm", "cell": {"a": 4.661, "b": 16.969, "c": 4.649}, "sites": [["Ti", "4c", 0, 0.0546, 0.25], ["Ti", "4c", 0, 0.6625, 0.25], ["Ti", "4c", 0, 0.8412, 0.25], ["Nb", "4c", 0, 0.2399, 0.25], ["In", "4c", 0, 0.443, 0.25]]}}, "values": {"formation_energy_eV_per_atom": -0.101, "energy_above_hull_meV_per_atom": 57, "cohesive_energy_eV_per_atom": 4.68, "band_gap_eV": 0.0, "states_at_fermi_level_per_eV_per_atom": 0.9, "unenhanced_sommerfeld_coefficient_mJ_per_K2_per_mol_of_atoms": 2.12, "density_g_per_cm3": 6.35, "volume_Å3_per_atom": 18.38, "magnetic_order": "ferromagnetic", "kind_of_order_is_decided_in_this_method": true, "net_moment_μB_per_formula_unit": 1.9, "dimensions_of_bonding": 3, "is_polar": false, "nearest_neighbours_Å": {"Ti–Nb": 2.69, "Ti–In": 2.91, "Ti–Ti": 2.95}, "neighbours": {"Ti1": "6 Ti (2 at 2.95 and 4 at 2.96 Å), 6 In (2 at 3.00 and 4 at 3.28 Å) and 1 Nb at 3.21 Å", "Ti2": "4 Nb (2 at 2.69 and 2 at 2.86 Å), 2 In at 2.92 Å and 7 Ti (2 at 2.96, 1 at 3.05 and 4 at 3.28 Å)", "Ti3": "4 Nb (2 at 2.70 and 2 at 2.86 Å), 2 In at 2.91 Å and 7 Ti (2 at 2.95, 1 at 3.05 and 4 at 3.28 Å)", "Nb": "9 Ti at 2.69 to 3.21 Å and 4 Nb at 3.29 Å", "In": "10 Ti at 2.91 to 3.28 Å and 2 In at 3.04 Å"}, "shortest_distances_of_other_pairs_Å": {"Nb–In": 3.44}, "lowest_mixture_of_other_formulas": [{"formula": "Ti2NbIn", "space_group": "Cmcm", "share_of_atoms": 0.8, "formation_energy_eV_per_atom": -0.197, "structure_is_by_analogy": true}, {"formula": "Ti", "share_of_atoms": 0.2}], "energy_above_that_mixture_meV_per_atom": 57}, "run_times": {"relaxation_and_ground_state": ["The learned potential PET-MAD, first guess at the structure, which DFT may not use (10 atoms): 10 s on 4 vCPUs (Intel Xeon).", "r²SCAN single point, 6 runs (10 atoms): from 15 s (75 k-points, spin-polarised) to 82 s (280 k-points, spin-polarised, light settings) on 4 vCPUs (Intel Xeon), summing to 5.2 min.", "r²SCAN single point, 18 runs (spin-polarised): from 7 s (10 atoms, 288 k-points, light settings) to 72 s (20 atoms, 144 k-points, light settings) on 16 vCPUs, summing to 7.8 min.", "r²SCAN relaxation, 3 runs (spin-polarised): from 16 s (10 atoms, 224 k-points, 7 steps) to 35 s (20 atoms, 120 k-points, 5 steps) on 16 vCPUs (AMD EPYC), summing to 78 s.", "r²SCAN single point (10 atoms, 280 k-points, spin-polarised, light settings): 5.8 min on 4 vCPUs (Intel Xeon).", "r²SCAN single point with band energies (10 atoms, 576 k-points, bands at 220 k-points, spin-polarised): 43 s on 16 vCPUs (Intel Xeon).", "Together these used 3.4 vCPU-hours."]}}